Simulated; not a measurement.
{"formula": "CuGe", "space_group": "P6_3/mmc", "property": "electric field gradients and quadrupole couplings", "method": {"name": "r²SCAN", "program": "dft", "known_error": "In our tests on 74 crystals, 83 quadrupole couplings of various elements lay typically 10% from the measured ones, and within 25% four times in five, though small ones can be far off."}, "notes": ["The gradients are for atoms at rest. Vzz is the tensor's principal value of largest size. A coupling is the size of eQVzz/h, for the isotope's tabulated quadrupole moment Q (Stone, IAEA, INDC(NDS)-0833, 2021)."], "caution": "Some of these results are doubtful; see the notes after them.", "structure": {"cell": {"a": 3.797, "c": 4.887}, "sites": [["Cu", "2a", 0, 0, 0], ["Ge", "2c", "1/3", "2/3", 0.25]], "relaxed_in": "r²SCAN", "starting_structure": "a calculated one from the Alexandria database"}, "values": {"sites": {"Cu": {"Vzz_1e21_V_per_m2": -2.81, "asymmetry": 0.0, "Vzz_axis": "along c (towards a neighbouring Cu)", "isotope": "63Cu", "quadrupole_coupling_size_MHz": 15.0, "highest_NQR_line_MHz": 7.48}, "Ge": {"Vzz_1e21_V_per_m2": 4.45, "asymmetry": 0.0, "isotope": "73Ge", "quadrupole_coupling_size_MHz": 21.1, "highest_NQR_line_MHz": 3.51}}}, "ground_state": {"method": "r²SCAN", "program": "dft", "energy_above_hull_meV_per_atom": 119, "magnetic_order": "none"}, "notes_on_the_results": {"notes": ["By Löwdin's projections, Cu's d orbitals hold 9.66 electrons, and dxy + dx²−y² − (dxz + dyz)/2 − dz² is −0.01, with z along the axis of Vzz. These counts move charge from anions to cations, so they compare only between sites with like neighbours, and to about 0.03 electron. A positive imbalance makes Vzz more positive, but uneven p orbitals, which aren't counted, often outweigh it.", "At Ge, a coarser mesh of k-points may change the gradient by up to a quarter, or by 0.04 × 10²¹ V/m² where it is small."]}, "run_times": {"this_property": ["r²SCAN single point with electric field gradients (4 atoms, 19,343 k-points): 11 s on 16 vCPUs (AMD EPYC).", "r²SCAN single point with electric field gradients (4 atoms, 8,228 k-points): 15 s on 4 vCPUs (AMD EPYC).", "r²SCAN single point (4 atoms, 4,200 k-points): 26 s on 4 vCPUs (AMD EPYC).", "Together these used 5.7 vCPU-minutes."]}}